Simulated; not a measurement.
{"series": "Loss of I from ZrIZ3 as a radical, in the gas", "what_changes": "the ligand Z, which stays", "about": "These values are gathered from the members' own records, and the series may have further members that aren't given here. A pair of members is compared in the methods that have both. The methods disagree on it if two put it in opposite orders, each by more than any stated margin, and it's otherwise too close to tell if one is within that margin. Signs are counted likewise. A percentage is null where the mean size is within the margin. Agreement between methods doesn't show that they're right.", "quantities": [{"quantity": "the reaction's enthalpy at 298 K, in kJ/mol", "methods_and_checks": ["Single points, in Gaussian bases, on PBE0-D3(BJ) structures, with shared vibrational and spin–orbit terms. CCSD(T) is in a triple-zeta basis, with MP2's correction to quadruple zeta. A member may never have been made. The check that follows covers only the members that are marked as within it. On 30 measured transition metals' bond enthalpies (nearly all to F, Cl or methyl, and none of them to Zr or Hf), ωB97M-V is off by a mean of 18 kJ/mol (4.8%), and passes the marks that were set beforehand."], "members": [{"member": "ZrCl3I (Z = Cl)", "ωB97M-V": 310.6, "PBE0-D3(BJ)": 326.7, "r²SCAN-D4": 330.1, "ωB97M(2)": 328.2, "CCSD(T)": 327.9}, {"member": "ZrI4 (Z = I)", "ωB97M-V": 305.9, "PBE0-D3(BJ)": 327.2, "r²SCAN-D4": 328.3, "ωB97M(2)": 331.2, "CCSD(T)": 330.3}, {"member": "ZrI(NMe2)3 (Z = NMe2, dimethylamido)", "ωB97M-V": 382.0, "PBE0-D3(BJ)": 384.4, "r²SCAN-D4": 383.0, "ωB97M(2)": 395.6, "CCSD(T)": 392.4}, {"member": "ZrI(OMe)3 (Z = OMe, methoxo)", "ωB97M-V": 349.4, "PBE0-D3(BJ)": 355.6, "r²SCAN-D4": 355.0, "ωB97M(2)": 361.4, "CCSD(T)": 359.6}], "agreement": {"margin": 4.0, "all methods": {"on_each_member's_sign": {"agree": 4, "disagree": 0}, "on_each_pair's_order": {"agree": 5, "disagree": 0, "too_close_to_tell": 1}}, "PBE0-D3(BJ) against ωB97M-V": {"on_each_member's_sign": {"agree": 4, "disagree": 0}, "on_each_pair's_order": {"agree": 5, "disagree": 0, "too_close_to_tell": 1}, "mean_difference": 11.5, "mean_absolute_difference_as_percent_of_the_mean_size": 3.4, "mean_absolute_difference_in_changes_between_members_as_percent_of_their_mean_size": 24.9}, "r²SCAN-D4 against ωB97M-V": {"on_each_member's_sign": {"agree": 4, "disagree": 0}, "on_each_pair's_order": {"agree": 5, "disagree": 0, "too_close_to_tell": 1}, "mean_difference": 12.1, "mean_absolute_difference_as_percent_of_the_mean_size": 3.6, "mean_absolute_difference_in_changes_between_members_as_percent_of_their_mean_size": 29.2}, "ωB97M(2) against ωB97M-V": {"on_each_member's_sign": {"agree": 4, "disagree": 0}, "on_each_pair's_order": {"agree": 5, "disagree": 0, "too_close_to_tell": 1}, "mean_difference": 17.1, "mean_absolute_difference_as_percent_of_the_mean_size": 5.1, "mean_absolute_difference_in_changes_between_members_as_percent_of_their_mean_size": 16.4}, "CCSD(T) against ωB97M-V": {"on_each_member's_sign": {"agree": 4, "disagree": 0}, "on_each_pair's_order": {"agree": 5, "disagree": 0, "too_close_to_tell": 1}, "mean_difference": 15.6, "mean_absolute_difference_as_percent_of_the_mean_size": 4.6, "mean_absolute_difference_in_changes_between_members_as_percent_of_their_mean_size": 18.5}}}, {"quantity": "the length of the bond that breaks, in Å", "methods_and_checks": ["Relaxed in PBE0-D3(BJ), in the DFT code. On 33 measured gas-phase bond lengths, PBE0-D3(BJ) is off by a mean of 0.009 Å (0.5%), and passes the marks that were set beforehand."], "members": [{"member": "ZrCl3I (Z = Cl)", "PBE0-D3(BJ)": 2.686}, {"member": "ZrI4 (Z = I)", "PBE0-D3(BJ)": 2.676}, {"member": "ZrI(NMe2)3 (Z = NMe2, dimethylamido)", "PBE0-D3(BJ)": 2.801}, {"member": "ZrI(OMe)3 (Z = OMe, methoxo)", "PBE0-D3(BJ)": 2.777}]}]}